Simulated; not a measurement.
{"formula": "CoMoO3(SeO3)·H2O", "space_group": "P-1", "property": "Bader charges", "method": {"name": "r²SCAN+U (U = 2.3 eV on Co and 2.7 eV on Mo), with Bader's analysis of the density", "program": "our DFT code", "known_error": "In our tests on over 100 crystals, our DFT code's and VASP's mean charges of an element differed by 0.01 e in the median, and by about 0.3 e at most, in perchlorates, where our DFT code's match a calculation with all the electrons."}, "notes": ["Sites are numbered by element in the order of the structure's list, and are given only where an element's atoms differ by 0.05 e or more.", "A Bader charge is not an oxidation state: in a salt it's usually smaller, and in an alloy it also counts how the atoms share the space.", "Our own script averages the atoms' charges, and gives any maximum of the density on a bond between two like atoms of a non-metal or metalloid to those atoms.", "The remaining notes are on the crystal's structure and ground state.", "In our tests on oxides, the gap in r²SCAN with a U missed measured ones by 0.5 eV on average, and was about as often too wide as too narrow.", "r²SCAN+U can choose the wrong magnetic order, or give one to a crystal that really has none."], "structure": {"cell": {"a": 4.973, "b": 6.622, "c": 8.876, "alpha": 91.04, "beta": 97.75, "gamma": 110.07}, "sites": [["Co", "1a", 0, 0, 0], ["Co", "1h", 0.5, 0.5, 0.5], ["Mo", "2i", 0.2056, 0.9052, 0.6056], ["H", "2i", 0.3839, 0.3644, 0.1365], ["H", "2i", 0.4624, 0.7411, 0.9809], ["Se", "2i", 0.1405, 0.6885, 0.2415], ["O", "2i", 0.1459, 0.9583, 0.7864], ["O", "2i", 0.1636, 0.1897, 0.5103], ["O", "2i", 0.2153, 0.7839, 0.0735], ["O", "2i", 0.2687, 0.6619, 0.6048], ["O", "2i", 0.3341, 0.5261, 0.2776], ["O", "2i", 0.3677, 0.9145, 0.3712], ["O", "2i", 0.3571, 0.256, 0.0541]], "relaxed_in": "r²SCAN+U (U = 2.3 eV on Co and 2.7 eV on Mo)", "starting_structure": "a measured one from the Crystallography Open Database"}, "values": {"mean_charges_e": {"Co": 1.51, "Mo": 2.83, "H": 0.66, "Se": 2.1, "O": -1.11}, "charges_of_unlike_sites_e": {"O1": -0.94, "O2": -1.12, "O3": -1.13, "O4": -0.97, "O5": -1.15, "O6": -1.15, "O7": -1.28}, "mean_basin_volumes_Å3": {"Co": 9.3, "Mo": 9.1, "H": 1.6, "Se": 15.0, "O": 14.2}}, "ground_state": {"method": "r²SCAN+U", "program": "our DFT code", "energy_above_hull_meV_per_atom": 0, "magnetic_order": "antiferromagnetic"}, "run_times": {"this_property": ["Our DFT code, r²SCAN+U single point with Bader charges (48 atoms, 84 k-points, spin-polarised): 2.2 min on 16 vCPUs (AMD EPYC)."]}}